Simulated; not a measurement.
{"formula": "Sr4Ru4O11", "space_group": "P1", "property": "band gap", "method": {"name": "HSE06, without phonons or spin–orbit coupling", "program": "dft", "known_error": "In our one test on a magnet of a 4d or 5d metal HSE06's gap was about 2 eV wider than the measured one, and in 44 magnetic insulators of 3d metals it missed by 0.7 eV on average."}, "notes": ["The least direct gap is taken within one spin.", "Coordinates of k are in the reciprocal axes of the conventional cell.", "The remaining notes are on the crystal's structure and ground state.", "Without a U, r²SCAN can turn an insulating oxide or halide with moments into a metal.", "r²SCAN can give a metal moments that are too large, or that the real one lacks, and can choose the wrong order."], "caution": "Some of these results are doubtful; see the notes after them.", "values": {"band_gap_eV": 0.15, "gap_type": "indirect", "valence_top_at": "zone-boundary point k = (0.5, 0, 0.5)", "conduction_bottom_at": "zone-boundary point k = (0, 0.5, 0)", "least_direct_gap_eV": 0.41, "least_direct_gap_at": "zone-boundary point k = (0.5, 0, 0.5)"}, "structure": {"cell": {"a": 5.564, "b": 5.57, "c": 7.833, "alpha": 90.31, "beta": 89.63, "gamma": 90.47}, "sites": [["Sr", "1a", 0, 0, 0], ["Sr", "1a", 0.0138, -0.0119, 0.498], ["Sr", "1a", 0.4761, 0.4753, 1.0025], ["Sr", "1a", 0.4897, 0.4635, 0.4961], ["Ru", "1a", -0.0152, 0.4887, 0.749], ["Ru", "1a", -0.0143, 0.4842, 0.249], ["Ru", "1a", 0.4969, 0.973, 0.2493], ["Ru", "1a", 0.5064, 0.9667, 0.7492], ["O", "1a", -0.0589, 0.456, 0.9945], ["O", "1a", 0.2116, 0.7582, 0.2155], ["O", "1a", 0.24, 0.736, 0.7885], ["O", "1a", 0.2686, 0.2562, 0.2507], ["O", "1a", 0.2418, 0.2404, 0.7477], ["O", "1a", 0.4692, 0.9271, 0.5036], ["O", "1a", 0.542, 0.0052, 0.9952], ["O", "1a", 0.7027, 0.69, 0.2473], ["O", "1a", 0.7473, 0.2226, 0.7098], ["O", "1a", 0.7705, 0.1983, 0.2827], ["O", "1a", 1.0118, 0.5334, 0.5034]], "relaxed_in": "r²SCAN", "starting_structure": "a calculated one from the Open Quantum Materials Database"}, "ground_state": {"method": "r²SCAN", "program": "dft", "energy_above_hull_meV_per_atom": 98, "band_gap_eV": 0.0, "magnetic_order": "ferromagnetic"}, "notes_on_the_results": {"notes": ["Both edges belong to the minority spin.", "HSE06 can hold up moments and open a false gap in a compound of a 4d or 5d metal that is really a metal, as many ruthenates and molybdates are.", "The remaining notes are on the crystal's structure and ground state.", "The crystal's relaxation moved far from the starting structure.", "The crystal's structure is within 0.1 Å of space group C2.", "Another structure of this formula, one built by analogy with a form of Sr₄Fe₄O₁₁, in space group Cmmm, lies 8 meV per atom below the crystal.", "The ground state leaves out spin–orbit coupling, which is strong on Ru, and can change or remove the moments, and with them the order and any gap."]}, "run_times": {"this_property": ["HSE06 single point with band energies, 2 runs (19 atoms, 64 k-points, spin-polarised): 4.7 min (bands at 7 k-points) and 5.0 min (bands at 11 k-points) on 16 vCPUs (AMD EPYC).", "PBEsol+U single point, 6 runs (19 atoms, 12 k-points, spin-polarised): 13 to 57 s each on 4 vCPUs (AMD EPYC), summing to 2.4 min.", "PBEsol+U search for the lowest filling of the orbitals (19 atoms, 12 k-points, spin-polarised, light settings): 4.8 min on 4 vCPUs (AMD EPYC).", "PBEsol+U single point (19 atoms, 12 k-points, spin-polarised): 1.9 min on 4 vCPUs (AMD EPYC).", "HSE06 single point with band energies (19 atoms, 64 k-points, bands at 11 k-points, spin-polarised): 37 min on 16 vCPUs (AMD EPYC).", "Together these used 13 vCPU-hours."]}}